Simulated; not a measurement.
{"property": "XPS core-level shifts at a defect", "host": "silicon", "formula": "Si", "space_group": "Fd-3m", "defect": "S on a site of Si next to an interstitial H", "symbol": "S_Si–H_i(+1)", "charge": 1, "series": ["Core-level shifts of S in silicon", "Core-level shifts of the host's atoms around a guest on a site of Si next to an interstitial H in silicon"], "method": "Every value is calculated by DFT, and not measured, in the plane-wave PAW program VASP 6.6.1. The cell has 216 sites, on a lattice from r²SCAN in our DFT code, with one mean-value k-point, a cutoff of 320 eV and the PAW files H, S_GW and Si_GW. The start is the lowest state of this charge in an earlier search of many sites, shapes and spins, in r²SCAN and HSE06. Its relaxation is in the meta-GGA r²SCAN, as a closed shell. That state's bonds, charges and core levels are used to choose at most three atoms, within 5.5 Å of the defect. On that structure, r²SCAN, the screened hybrid HSE06 and the GGA PBEsol give each one's binding energy as the difference of two total energies (ΔSCF), without and with a whole core hole. Its electron leaves the cell, the valence electrons relax, and the atoms and the other core electrons are held. The hole has no spin, and there is no spin–orbit coupling. Such an energy holds a constant of the PAW file, so only its shift is given, from a reference in the same supercell. Our own code aligns each cell with the perfect one by its far atoms' core levels, and takes out the potential of a charged defect's images, as Kumagai and Oba's point charges (Phys. Rev. B 89, 195205) in the crystal's calculated static permittivity. The warm-ups start from neutral atoms' density, which in a charged cell draws a harmless warning from VASP's mixer (BRMIX).", "definitions": "A positive shift is to a higher binding energy. It's that between two peaks of one sample, with one Fermi level, in the limit of few defects. A defect that moves the Fermi level also moves all the peaks together, which isn't counted. A charged defect's own potential is counted, with no screening by free carriers or by a nearby defect of the other sign. The initial-state part is from the Kohn–Sham core level in the ground state, and the screening part is the rest, which is negative where the electrons screen the hole better than at the reference. The final state is the one that an SCF with a closed shell reached, and there are no satellites, widths or intensities. Few atoms lie beside a dilute defect, so a shift doesn't show that its peak could be seen. A small v is a vacancy.", "lab_check": "This method missed its lab check, whose mark was a mean miss of 25%. On 36 shifts of a host's atom with one or two known bonds changed, r²SCAN's mean miss was 0.63 eV, or 56% of the measured shifts' mean size (59% in HSE06 and 52% in PBEsol). Of the 34 that were measured at 0.3 eV or more, it gave 33 the right sign and 1 almost no shift, but it gave the smaller shift of Si–H in silicon the wrong sign. All are lines of O, C, Si, Ge or As, so no metal's line was checked, and none was measured at a lone defect in a bulk crystal. They are of the same bond at a surface, at an interface or in a film, where its strain, screening and charge differ. Our shift was too large in 13 of the 14 where our defect was charged (mostly O–H), and too small in 15 of the 22 where it was neutral. On 6 shifts between two forms of a guest, mostly in heavily doped or implanted samples, r²SCAN's mean miss was 2.55 eV (89%), with every sign right. Most of that miss is from two shifts in SiO₂ between forms of opposite charge, which it made about 2.5 times too large.", "known_error": "In our tests in r²SCAN, a cell about twice as large moved 35 shifts at 16 charged defects by a mean 0.02 eV (1.5% of their mean size) and at most 0.08, and 12 shifts at 6 neutral ones by a mean 0.04 eV (6%) and at most 0.15, at a deep defect in silicon. A cutoff of 600 eV with harder PAW files for the light elements moved 20 shifts by a mean 0.01 eV (0.7%). Like atoms' core levels in the perfect cells differ by up to 0.04 eV, and mostly by under 0.01, so a shift of under 0.1 eV means little. Searching 61 defects again, with three times the random moves, found a lower state at 7 of their 183 stable charges (4%).", "notes": ["H has no core level.", "With one k-point, atoms that should be alike beside a deep defect in silicon can differ in their places and shifts, and the most shifted of them is the one given. ", "In our tests on a few gas molecules, the frozen core of this PAW file for S made S 2p shifts about 6% larger than all-electron ΔSCF's in PySCF.", "In our tests on a few gas molecules, the frozen core of this PAW file for Si made Si 2p shifts about 10% larger than all-electron ΔSCF's in PySCF with bonds to F or Cl, and about 20% with bonds to O."], "lines": [{"line": "S 2p", "atom": "S1", "which": "the defect's own S", "neighbours_in_r²SCAN": "3 Si at 2.33 Å", "against": "the line of S_Si(0) in the same crystal", "note": "With the hole in the reference the far atoms feel only part of the charge that they do of a hole in the perfect crystal (66% in r²SCAN, 72% in HSE06 and 73% in PBEsol). So some charge may have fallen towards that hole, or another final state may lie close by, and this shift is less sure.", "shift_eV": {"r²SCAN": 0.59, "HSE06": 0.63, "PBEsol": 0.49}, "agreement_between_methods": "The three methods agree on the sign. They span 0.14 eV, or 25% of their mean size.", "parts_in_r²SCAN_eV": {"initial_state": 0.24, "screening": 0.35}, "alignment_and_images_included_in_r²SCAN_eV": 0.2, "reference_sites_in_r²SCAN": [{"neighbours": "4 Si at 2.39 to 2.49 Å"}]}, {"line": "Si 2p", "atom": "Si5", "which": "the Si whose bonds the defect changes most, or one of several such, which is on or near a site of its own, 2.3 Å from the nearest part of the defect", "neighbours_in_r²SCAN": "1 S at 2.33 Å and 3 Si at 2.34 to 2.37 Å", "against": "the line of Si in the perfect crystal", "shift_eV": {"r²SCAN": 1.23, "HSE06": 1.3, "PBEsol": 1.11}, "agreement_between_methods": "The three methods agree on the sign. They span 0.19 eV, or 16% of their mean size.", "parts_in_r²SCAN_eV": {"initial_state": 1.23, "screening": 0.0}, "alignment_and_images_included_in_r²SCAN_eV": 0.21, "reference_sites_in_r²SCAN": [{"neighbours": "4 Si at 2.36 Å"}]}], "structure_in_r²SCAN": {"shape": "One S lies on a 4-fold site of Si, with 3 Si at 2.33 Å. One H lies between the sites, with 1 Si at 1.51 Å. Those two atoms are 4.77 Å apart.", "largest_force_eV_per_Å": 0.03, "triplet_above_the_closed_shell_at_this_structure_and_k_point_eV": 1.03, "nearest_and_most_shifted_atoms": {"columns": "atom, x, y and z (Å from the defect's middle), and initial-state shift (eV; S 2p and Si 2p) from its own site in the perfect crystal, or for one of the defect's own atoms from its reference", "rows": ["S1 -1.375 -1.374 -1.379 +0.24", "H2 1.375 1.375 1.379 –", "Si3 0.503 0.503 0.499 +0.04", "Si4 -2.684 0.035 -2.692 +1.23", "Si5 0.035 -2.684 -2.692 +1.23", "Si6 -2.685 -2.685 0.031 +1.22", "Si7 2.838 0.052 2.832 +0.14", "Si8 0.052 2.838 2.832 +0.14", "Si9 2.837 2.837 0.045 +0.14", "Si10 1.498 -1.352 1.493 +0.13", "Si11 -1.352 1.499 1.493 +0.13", "Si12 1.497 1.498 -1.358 +0.13", "Si13 1.433 1.433 4.150 +0.15", "Si14 4.157 1.433 1.426 +0.15", "Si15 1.433 4.157 1.426 +0.15", "Si16 -4.034 -1.327 -4.040 +0.32", "Si17 -3.997 1.408 -1.275 +0.40", "Si18 1.408 -3.997 -1.274 +0.40", "Si19 -3.997 -1.268 1.404 +0.40", "Si20 -1.268 -3.997 1.405 +0.40", "Si21 1.411 -1.267 -4.004 +0.40"]}, "references": {"S_Si(0)": "One S lies on a 4-fold site of Si, with 4 Si at 2.39 to 2.49 Å."}, "primitive_cell_Å": ["0.0000 2.7221 -2.7221", "-2.7221 -2.7221 0.0000", "0.0000 2.7221 2.7221"], "supercell_matrix": [[-3, -6, -3], [-3, 0, 3], [-3, 0, -3]], "nearest_image_Å": 16.3}, "run_times": ["r²SCAN relaxation in VASP, with core levels and a triplet's single point, 2 runs (216 to 217 atoms): 613 to 1,533 s each on 16 vCPUs (AMD EPYC, Intel Xeon).", "r²SCAN relaxation of the perfect cell in VASP, with core levels and Bader charges (216 atoms): 466 s on 16 vCPUs (AMD EPYC).", "r²SCAN single point in VASP, and its Bader charges in critic2 (216 atoms): 447 s on 16 vCPUs (Intel Xeon).", "r²SCAN single points without a core hole and with each, in VASP, from a semilocal warm-up, 3 runs (216 to 217 atoms): 488 to 1,231 s each on 16 vCPUs (AMD EPYC, Intel Xeon).", "HSE06 single point without a core hole, in VASP, from a semilocal warm-up, 3 runs (216 to 217 atoms): 1,046 to 1,251 s each on 16 vCPUs (AMD EPYC).", "HSE06 single point with a core hole, in VASP, from a semilocal warm-up, 4 runs (216 to 217 atoms): 796 to 1,235 s each on 16 vCPUs (AMD EPYC).", "PBEsol single points without a core hole and with each, in VASP, from a semilocal warm-up, 3 runs (216 to 217 atoms): 215 to 556 s each on 16 vCPUs (AMD EPYC, Intel Xeon).", "PBEsol single point without a core hole, in VASP, from a semilocal warm-up (216 atoms): 156 s on 16 vCPUs (AMD EPYC)."]}